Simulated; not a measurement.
{"formula": "Cs8Au3Br4F", "space_group": "R-3m", "property": "Bader charges", "method": {"name": "r²SCAN+rVV10, with Bader's analysis of the density", "program": "our DFT code", "known_error": "In our tests on over 100 crystals, our DFT code's and VASP's mean charges of an element differed by 0.01 e in the median, and by about 0.3 e at most, in perchlorates, where our DFT code's match a calculation with all the electrons."}, "notes": ["A Bader charge is not an oxidation state: in a salt it's usually smaller, and in an alloy it also counts how the atoms share the space.", "Our own script averages the atoms' charges, and gives any maximum of the density on a bond between two like atoms of a non-metal or metalloid to those atoms.", "The values leave out spin–orbit coupling.", "The remaining notes are on the crystal's structure and ground state.", "In our tests on compounds of Rh, Ir, Pd, Pt or Au with oxygen or a halogen, the gap in r²SCAN+rVV10 was typically 30 to 50% narrower than HSE06's, which may itself be too wide."], "structure": {"cell": {"a": 9.94, "c": 24.48}, "sites": [["Cs", "6c", 0, 0, 0.2494], ["Cs", "18h", 0.1542, 0.8458, 0.5765], ["Au", "9d", 0.5, 0, 0.5], ["Br", "3a", 0, 0, 0], ["Br", "9e", 0.5, 0, 0], ["F", "3b", 0, 0, 0.5]], "relaxed_in": "r²SCAN+rVV10", "starting_structure": "a calculated one from the Alexandria database"}, "values": {"mean_charges_e": {"Cs": 0.82, "Au": -0.78, "Br": -0.83, "F": -0.9}, "mean_basin_volumes_Å3": {"Cs": 40.0, "Au": 48.6, "Br": 48.2, "F": 23.5}}, "ground_state": {"method": "r²SCAN+rVV10", "program": "our DFT code", "energy_above_hull_meV_per_atom": 97, "magnetic_order": "none"}, "notes_on_the_results": {"notes": ["The basins leave out 2% of the cell, where the density is under 0.001 electrons per bohr³.", "The remaining notes are on the crystal's structure and ground state.", "The crystal's relaxation began in space group C2/m with 16 atoms in the primitive cell, and ended within 0.03 Å of the higher symmetry of space group R-3m."]}, "run_times": {"this_property": ["Our DFT code, r²SCAN+rVV10 single point with Bader charges (16 atoms, 4×4×4 k-mesh): 25 s on 16 vCPUs (Intel Xeon)."]}}